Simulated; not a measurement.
{"series": "A molecule breaks one of a surface atom's bonds (the proton's relay: none; the surface: β-Si₃N₄(0001) with 6.0 F and 6.0 NH per nm²; the site: 1; the bond: to *N (a back bond); the atom's end groups: F₂; the atom's bonds to the solid: 2; the earlier steps: 1 × HF)", "what_changes": "the etchant", "about": "These values are gathered from the members' own records, and the series may have further members that aren't given here. A pair of members is compared in the methods that have both. The methods disagree on it if two put it in opposite orders, each by more than any stated margin, and it's otherwise too close to tell if one is within that margin. Signs are counted likewise. A percentage is null where the mean size is within the margin. Agreement between methods doesn't show that they're right.", "quantities": [{"quantity": "the barrier from the lowest earlier minimum on the surface to the saddle, in eV", "methods_and_checks": [{"for": ["CF₄", "CHF₃", "CH₃F", "COF₂", "FNO"], "about": "Plane-wave PAW DFT on slabs in VASP 6.6.1, with no zero-point terms. A learned potential proposed the structures, r²SCAN+rVV10 converged them, and any other method is a single point on those. Where 17 saddles from the same search were set against experiments, mostly for small molecules on silicon and metals, r²SCAN+rVV10's energy from the gas was off by 0.38 eV on average (70% of their mean size), and too low in 16. Against seven measured activation energies of eliminations from silanes, halodisilanes and germanes in the gas, r²SCAN+rVV10 with zero-point terms was off by 0.18 eV on average (8%), and missed our mark on the changes between like reactions (0.28 eV off, or about 100% of their mean size). On those molecules ωB97M-V (7%) and CCSD(T) (5%) met our marks. The highest step of one atom's removal didn't predict the measured activation energies of eight whole etches of Si and SiO₂, and missed our mark. Three of those, all by halogens or their atoms, had a stage for which no path to a stable product was found, and the other five were off by 0.8 eV on average (about 80%). These checks, and any counts of repeated searches, are from calculations in our DFT code, another code. The quickest 26 of 28 steps that were searched afresh in both codes had the same sort of outcome, though in one a search found only a part of the path. Their r²SCAN+rVV10 barriers and other energies differed by a mean 0.018 eV (under 2%), and by at most 0.05 eV but for two reaction energies (0.13 and 0.28 eV), whose searches probably found different products. The other 2 weren't compared. RPBE has no dispersion term, so can put a state that dispersion binds, as it does a large adsorbed molecule, far too high. The methods' agreement is therefore also counted without it."}, {"for": ["HCl", "HF", "H₂O"], "about": "Plane-wave PAW DFT on slabs in VASP 6.6.1, with no zero-point terms. A learned potential proposed the structures, r²SCAN+rVV10 converged them, and any other method is a single point on those. Where 17 saddles from the same search were set against experiments, mostly for small molecules on silicon and metals, r²SCAN+rVV10's energy from the gas was off by 0.38 eV on average (70% of their mean size), and too low in 16. Against seven measured activation energies of eliminations from silanes, halodisilanes and germanes in the gas, r²SCAN+rVV10 with zero-point terms was off by 0.18 eV on average (8%), and missed our mark on the changes between like reactions (0.28 eV off, or about 100% of their mean size). On those molecules ωB97M-V (7%) and CCSD(T) (5%) met our marks. The highest step of one atom's removal didn't predict the measured activation energies of eight whole etches of Si and SiO₂, and missed our mark. Three of those, all by halogens or their atoms, had a stage for which no path to a stable product was found, and the other five were off by 0.8 eV on average (about 80%). These checks, and any counts of repeated searches, are from calculations in our DFT code, another code. The quickest 26 of 28 steps that were searched afresh in both codes had the same sort of outcome, though in one a search found only a part of the path. Their r²SCAN+rVV10 barriers and other energies differed by a mean 0.018 eV (under 2%), and by at most 0.05 eV but for two reaction energies (0.13 and 0.28 eV), whose searches probably found different products. The other 2 weren't compared. RPBE has no dispersion term, so can put a state that dispersion binds, as it does a large adsorbed molecule, far too high. The methods' agreement is therefore also counted without it. A value “on a cluster” is a hybrid's on the slab, corrected to the named method on a cluster that is cut from it, and so isn't independent of that hybrid's."}], "members": [{"member": "CF₄", "note": "Its own record lists a doubt.", "r²SCAN+rVV10": 3.19, "HSE06-D3(BJ)": 3.74, "rev-vdW-DF2": 3.04, "RPBE": 3.63}, {"member": "CHF₃", "note": "Its own record lists a doubt.", "r²SCAN+rVV10": 2.65, "HSE06-D3(BJ)": 3.07, "rev-vdW-DF2": 2.56, "RPBE": 3.08}, {"member": "CH₃F", "note": "Its own record lists a doubt.", "r²SCAN+rVV10": 2.34, "HSE06-D3(BJ)": 2.72, "rev-vdW-DF2": 2.27, "RPBE": 2.82}, {"member": "COF₂", "note": "Its own record lists a doubt.", "r²SCAN+rVV10": 1.32, "HSE06-D3(BJ)": 1.67, "rev-vdW-DF2": 1.31, "RPBE": 2.01}, {"member": "FNO", "note": "Its own record lists a doubt.", "r²SCAN+rVV10": 0.45, "HSE06-D3(BJ)": 0.63, "rev-vdW-DF2": 0.64, "RPBE": 1.21}, {"member": "HCl", "note": "Its own record lists a doubt. In its product the site's dative bond has parted too.", "r²SCAN+rVV10": 2.28, "CCSD(T) on a cluster": 2.45, "HSE06-D3(BJ)": 2.31, "rev-vdW-DF2": 2.21, "RPBE": 2.9, "ωB97M-V on a cluster": 2.41}, {"member": "HF", "note": "Its own record lists a doubt. In its product the site's dative bond has parted too.", "r²SCAN+rVV10": 0.96, "CCSD(T) on a cluster": 1.13, "HSE06-D3(BJ)": 1.07, "rev-vdW-DF2": 0.94, "RPBE": 1.3, "ωB97M-V on a cluster": 1.07}, {"member": "H₂O", "note": "Its own record lists a doubt. DFT also followed a path whose top lies 0.30 eV lower. It was passed over for a side reaction or for its product, so there may be an easier way. In its product the site's dative bond has parted too.", "r²SCAN+rVV10": 1.09, "CCSD(T) on a cluster": 1.25, "HSE06-D3(BJ)": 1.18, "rev-vdW-DF2": 1.1, "RPBE": 1.43, "ωB97M-V on a cluster": 1.23}], "agreement": {"margin": 0.03, "all methods but RPBE and CCSD(T) on a cluster and ωB97M-V on a cluster": {"on_each_member's_sign": {"agree": 8, "disagree": 0}, "on_each_pair's_order": {"agree": 28, "disagree": 0}}, "all methods": {"on_each_member's_sign": {"agree": 8, "disagree": 0}, "on_each_pair's_order": {"agree": 27, "disagree": 1}}, "HSE06-D3(BJ) against r²SCAN+rVV10": {"on_each_member's_sign": {"agree": 8, "disagree": 0}, "on_each_pair's_order": {"agree": 28, "disagree": 0}, "mean_difference": 0.264, "mean_absolute_difference_as_percent_of_the_mean_size": 14.8, "mean_absolute_difference_in_changes_between_members_as_percent_of_their_mean_size": 19.4}, "rev-vdW-DF2 against r²SCAN+rVV10": {"on_each_member's_sign": {"agree": 8, "disagree": 0}, "on_each_pair's_order": {"agree": 28, "disagree": 0}, "mean_difference": -0.0262, "mean_absolute_difference_as_percent_of_the_mean_size": 4.3, "mean_absolute_difference_in_changes_between_members_as_percent_of_their_mean_size": 9.6}, "RPBE against r²SCAN+rVV10": {"on_each_member's_sign": {"agree": 8, "disagree": 0}, "on_each_pair's_order": {"agree": 27, "disagree": 1}, "mean_difference": 0.512, "mean_absolute_difference_as_percent_of_the_mean_size": 28.7, "mean_absolute_difference_in_changes_between_members_as_percent_of_their_mean_size": 16.4}, "CCSD(T) on a cluster against r²SCAN+rVV10": {"on_each_member's_sign": {"agree": 3, "disagree": 0}, "on_each_pair's_order": {"agree": 3, "disagree": 0}, "mean_difference": 0.167, "mean_absolute_difference_as_percent_of_the_mean_size": 11.5, "mean_absolute_difference_in_changes_between_members_as_percent_of_their_mean_size": 0.8}, "ωB97M-V on a cluster against r²SCAN+rVV10": {"on_each_member's_sign": {"agree": 3, "disagree": 0}, "on_each_pair's_order": {"agree": 3, "disagree": 0}, "mean_difference": 0.127, "mean_absolute_difference_as_percent_of_the_mean_size": 8.8, "mean_absolute_difference_in_changes_between_members_as_percent_of_their_mean_size": 2.3}}}, {"quantity": "the largest rise on the whole way from the reactants to the products, any desorption included, in eV", "methods_and_checks": [{"for": ["CF₄", "CHF₃", "CH₃F", "COF₂", "FNO"], "about": "Plane-wave PAW DFT on slabs in VASP 6.6.1, with no zero-point terms. A learned potential proposed the structures, r²SCAN+rVV10 converged them, and any other method is a single point on those. Where 17 saddles from the same search were set against experiments, mostly for small molecules on silicon and metals, r²SCAN+rVV10's energy from the gas was off by 0.38 eV on average (70% of their mean size), and too low in 16. Against seven measured activation energies of eliminations from silanes, halodisilanes and germanes in the gas, r²SCAN+rVV10 with zero-point terms was off by 0.18 eV on average (8%), and missed our mark on the changes between like reactions (0.28 eV off, or about 100% of their mean size). On those molecules ωB97M-V (7%) and CCSD(T) (5%) met our marks. The highest step of one atom's removal didn't predict the measured activation energies of eight whole etches of Si and SiO₂, and missed our mark. Three of those, all by halogens or their atoms, had a stage for which no path to a stable product was found, and the other five were off by 0.8 eV on average (about 80%). These checks, and any counts of repeated searches, are from calculations in our DFT code, another code. The quickest 26 of 28 steps that were searched afresh in both codes had the same sort of outcome, though in one a search found only a part of the path. Their r²SCAN+rVV10 barriers and other energies differed by a mean 0.018 eV (under 2%), and by at most 0.05 eV but for two reaction energies (0.13 and 0.28 eV), whose searches probably found different products. The other 2 weren't compared. RPBE has no dispersion term, so can put a state that dispersion binds, as it does a large adsorbed molecule, far too high. The methods' agreement is therefore also counted without it."}, {"for": ["HCl", "HF", "H₂O"], "about": "Plane-wave PAW DFT on slabs in VASP 6.6.1, with no zero-point terms. A learned potential proposed the structures, r²SCAN+rVV10 converged them, and any other method is a single point on those. Where 17 saddles from the same search were set against experiments, mostly for small molecules on silicon and metals, r²SCAN+rVV10's energy from the gas was off by 0.38 eV on average (70% of their mean size), and too low in 16. Against seven measured activation energies of eliminations from silanes, halodisilanes and germanes in the gas, r²SCAN+rVV10 with zero-point terms was off by 0.18 eV on average (8%), and missed our mark on the changes between like reactions (0.28 eV off, or about 100% of their mean size). On those molecules ωB97M-V (7%) and CCSD(T) (5%) met our marks. The highest step of one atom's removal didn't predict the measured activation energies of eight whole etches of Si and SiO₂, and missed our mark. Three of those, all by halogens or their atoms, had a stage for which no path to a stable product was found, and the other five were off by 0.8 eV on average (about 80%). These checks, and any counts of repeated searches, are from calculations in our DFT code, another code. The quickest 26 of 28 steps that were searched afresh in both codes had the same sort of outcome, though in one a search found only a part of the path. Their r²SCAN+rVV10 barriers and other energies differed by a mean 0.018 eV (under 2%), and by at most 0.05 eV but for two reaction energies (0.13 and 0.28 eV), whose searches probably found different products. The other 2 weren't compared. RPBE has no dispersion term, so can put a state that dispersion binds, as it does a large adsorbed molecule, far too high. The methods' agreement is therefore also counted without it. A value “on a cluster” is a hybrid's on the slab, corrected to the named method on a cluster that is cut from it, and so isn't independent of that hybrid's."}], "members": [{"member": "CF₄", "note": "Its own record lists a doubt.", "r²SCAN+rVV10": 3.19, "HSE06-D3(BJ)": 3.74, "rev-vdW-DF2": 3.04, "RPBE": 3.81}, {"member": "CHF₃", "note": "Its own record lists a doubt.", "r²SCAN+rVV10": 2.65, "HSE06-D3(BJ)": 3.07, "rev-vdW-DF2": 2.56, "RPBE": 3.2}, {"member": "CH₃F", "note": "Its own record lists a doubt.", "r²SCAN+rVV10": 2.34, "HSE06-D3(BJ)": 2.72, "rev-vdW-DF2": 2.27, "RPBE": 2.85}, {"member": "COF₂", "note": "Its own record lists a doubt.", "r²SCAN+rVV10": 1.32, "HSE06-D3(BJ)": 1.67, "rev-vdW-DF2": 1.31, "RPBE": 2.16}, {"member": "FNO", "note": "Its own record lists a doubt.", "r²SCAN+rVV10": 0.45, "HSE06-D3(BJ)": 0.63, "rev-vdW-DF2": 0.65, "RPBE": 1.3}, {"member": "HCl", "note": "Its own record lists a doubt. In its product the site's dative bond has parted too.", "r²SCAN+rVV10": 2.28, "CCSD(T) on a cluster": 2.45, "HSE06-D3(BJ)": 2.31, "rev-vdW-DF2": 2.21, "RPBE": 2.9, "ωB97M-V on a cluster": 2.41}, {"member": "HF", "note": "Its own record lists a doubt. In its product the site's dative bond has parted too.", "r²SCAN+rVV10": 0.96, "CCSD(T) on a cluster": 1.13, "HSE06-D3(BJ)": 1.07, "rev-vdW-DF2": 0.94, "RPBE": 1.3, "ωB97M-V on a cluster": 1.07}, {"member": "H₂O", "note": "Its own record lists a doubt. In its product the site's dative bond has parted too.", "r²SCAN+rVV10": 1.09, "CCSD(T) on a cluster": 1.25, "HSE06-D3(BJ)": 1.18, "rev-vdW-DF2": 1.1, "RPBE": 1.43, "ωB97M-V on a cluster": 1.23}], "agreement": {"margin": 0.03, "all methods but RPBE and CCSD(T) on a cluster and ωB97M-V on a cluster": {"on_each_member's_sign": {"agree": 8, "disagree": 0}, "on_each_pair's_order": {"agree": 28, "disagree": 0}}, "all methods": {"on_each_member's_sign": {"agree": 8, "disagree": 0}, "on_each_pair's_order": {"agree": 26, "disagree": 1, "too_close_to_tell": 1}}, "HSE06-D3(BJ) against r²SCAN+rVV10": {"on_each_member's_sign": {"agree": 8, "disagree": 0}, "on_each_pair's_order": {"agree": 28, "disagree": 0}, "mean_difference": 0.264, "mean_absolute_difference_as_percent_of_the_mean_size": 14.8, "mean_absolute_difference_in_changes_between_members_as_percent_of_their_mean_size": 19.4}, "rev-vdW-DF2 against r²SCAN+rVV10": {"on_each_member's_sign": {"agree": 8, "disagree": 0}, "on_each_pair's_order": {"agree": 28, "disagree": 0}, "mean_difference": -0.025, "mean_absolute_difference_as_percent_of_the_mean_size": 4.3, "mean_absolute_difference_in_changes_between_members_as_percent_of_their_mean_size": 9.8}, "RPBE against r²SCAN+rVV10": {"on_each_member's_sign": {"agree": 8, "disagree": 0}, "on_each_pair's_order": {"agree": 26, "disagree": 1, "too_close_to_tell": 1}, "mean_difference": 0.584, "mean_absolute_difference_as_percent_of_the_mean_size": 32.7, "mean_absolute_difference_in_changes_between_members_as_percent_of_their_mean_size": 20.0}, "CCSD(T) on a cluster against r²SCAN+rVV10": {"on_each_member's_sign": {"agree": 3, "disagree": 0}, "on_each_pair's_order": {"agree": 3, "disagree": 0}, "mean_difference": 0.167, "mean_absolute_difference_as_percent_of_the_mean_size": 11.5, "mean_absolute_difference_in_changes_between_members_as_percent_of_their_mean_size": 0.8}, "ωB97M-V on a cluster against r²SCAN+rVV10": {"on_each_member's_sign": {"agree": 3, "disagree": 0}, "on_each_pair's_order": {"agree": 3, "disagree": 0}, "mean_difference": 0.127, "mean_absolute_difference_as_percent_of_the_mean_size": 8.8, "mean_absolute_difference_in_changes_between_members_as_percent_of_their_mean_size": 2.3}}}, {"quantity": "the saddle's energy from the gas, in eV", "methods_and_checks": [{"for": ["CF₄", "CHF₃", "CH₃F", "COF₂", "FNO"], "about": "Plane-wave PAW DFT on slabs in VASP 6.6.1, with no zero-point terms. A learned potential proposed the structures, r²SCAN+rVV10 converged them, and any other method is a single point on those. Where 17 saddles from the same search were set against experiments, mostly for small molecules on silicon and metals, r²SCAN+rVV10's energy from the gas was off by 0.38 eV on average (70% of their mean size), and too low in 16. Against seven measured activation energies of eliminations from silanes, halodisilanes and germanes in the gas, r²SCAN+rVV10 with zero-point terms was off by 0.18 eV on average (8%), and missed our mark on the changes between like reactions (0.28 eV off, or about 100% of their mean size). On those molecules ωB97M-V (7%) and CCSD(T) (5%) met our marks. The highest step of one atom's removal didn't predict the measured activation energies of eight whole etches of Si and SiO₂, and missed our mark. Three of those, all by halogens or their atoms, had a stage for which no path to a stable product was found, and the other five were off by 0.8 eV on average (about 80%). These checks, and any counts of repeated searches, are from calculations in our DFT code, another code. The quickest 26 of 28 steps that were searched afresh in both codes had the same sort of outcome, though in one a search found only a part of the path. Their r²SCAN+rVV10 barriers and other energies differed by a mean 0.018 eV (under 2%), and by at most 0.05 eV but for two reaction energies (0.13 and 0.28 eV), whose searches probably found different products. The other 2 weren't compared. RPBE has no dispersion term, so can put a state that dispersion binds, as it does a large adsorbed molecule, far too high. The methods' agreement is therefore also counted without it."}, {"for": ["HCl", "HF", "H₂O"], "about": "Plane-wave PAW DFT on slabs in VASP 6.6.1, with no zero-point terms. A learned potential proposed the structures, r²SCAN+rVV10 converged them, and any other method is a single point on those. Where 17 saddles from the same search were set against experiments, mostly for small molecules on silicon and metals, r²SCAN+rVV10's energy from the gas was off by 0.38 eV on average (70% of their mean size), and too low in 16. Against seven measured activation energies of eliminations from silanes, halodisilanes and germanes in the gas, r²SCAN+rVV10 with zero-point terms was off by 0.18 eV on average (8%), and missed our mark on the changes between like reactions (0.28 eV off, or about 100% of their mean size). On those molecules ωB97M-V (7%) and CCSD(T) (5%) met our marks. The highest step of one atom's removal didn't predict the measured activation energies of eight whole etches of Si and SiO₂, and missed our mark. Three of those, all by halogens or their atoms, had a stage for which no path to a stable product was found, and the other five were off by 0.8 eV on average (about 80%). These checks, and any counts of repeated searches, are from calculations in our DFT code, another code. The quickest 26 of 28 steps that were searched afresh in both codes had the same sort of outcome, though in one a search found only a part of the path. Their r²SCAN+rVV10 barriers and other energies differed by a mean 0.018 eV (under 2%), and by at most 0.05 eV but for two reaction energies (0.13 and 0.28 eV), whose searches probably found different products. The other 2 weren't compared. RPBE has no dispersion term, so can put a state that dispersion binds, as it does a large adsorbed molecule, far too high. The methods' agreement is therefore also counted without it. A value “on a cluster” is a hybrid's on the slab, corrected to the named method on a cluster that is cut from it, and so isn't independent of that hybrid's."}], "members": [{"member": "CF₄", "note": "Its own record lists a doubt.", "r²SCAN+rVV10": 2.94, "HSE06-D3(BJ)": 3.6, "rev-vdW-DF2": 2.88, "RPBE": 3.81}, {"member": "CHF₃", "note": "Its own record lists a doubt.", "r²SCAN+rVV10": 2.33, "HSE06-D3(BJ)": 2.85, "rev-vdW-DF2": 2.33, "RPBE": 3.2}, {"member": "CH₃F", "note": "Its own record lists a doubt.", "r²SCAN+rVV10": 2.04, "HSE06-D3(BJ)": 2.48, "rev-vdW-DF2": 2.02, "RPBE": 2.85}, {"member": "COF₂", "note": "Its own record lists a doubt.", "r²SCAN+rVV10": 1.01, "HSE06-D3(BJ)": 1.45, "rev-vdW-DF2": 1.09, "RPBE": 2.16}, {"member": "FNO", "note": "Its own record lists a doubt.", "r²SCAN+rVV10": 0.1, "HSE06-D3(BJ)": 0.39, "rev-vdW-DF2": 0.36, "RPBE": 1.23}, {"member": "HCl", "note": "Its own record lists a doubt. In its product the site's dative bond has parted too.", "r²SCAN+rVV10": 1.92, "CCSD(T) on a cluster": 2.14, "HSE06-D3(BJ)": 1.96, "rev-vdW-DF2": 1.9, "RPBE": 2.87, "ωB97M-V on a cluster": 2.08}, {"member": "HF", "note": "Its own record lists a doubt. In its product the site's dative bond has parted too.", "r²SCAN+rVV10": 0.51, "CCSD(T) on a cluster": 0.83, "HSE06-D3(BJ)": 0.73, "rev-vdW-DF2": 0.59, "RPBE": 1.25, "ωB97M-V on a cluster": 0.73}, {"member": "H₂O", "note": "Its own record lists a doubt. In its product the site's dative bond has parted too.", "r²SCAN+rVV10": 0.66, "CCSD(T) on a cluster": 0.88, "HSE06-D3(BJ)": 0.81, "rev-vdW-DF2": 0.72, "RPBE": 1.33, "ωB97M-V on a cluster": 0.85}], "agreement": {"margin": 0.03, "all methods but RPBE and CCSD(T) on a cluster and ωB97M-V on a cluster": {"on_each_member's_sign": {"agree": 8, "disagree": 0}, "on_each_pair's_order": {"agree": 28, "disagree": 0}}, "all methods": {"on_each_member's_sign": {"agree": 8, "disagree": 0}, "on_each_pair's_order": {"agree": 26, "disagree": 0, "too_close_to_tell": 2}}, "HSE06-D3(BJ) against r²SCAN+rVV10": {"on_each_member's_sign": {"agree": 8, "disagree": 0}, "on_each_pair's_order": {"agree": 28, "disagree": 0}, "mean_difference": 0.345, "mean_absolute_difference_as_percent_of_the_mean_size": 24.0, "mean_absolute_difference_in_changes_between_members_as_percent_of_their_mean_size": 20.6}, "rev-vdW-DF2 against r²SCAN+rVV10": {"on_each_member's_sign": {"agree": 8, "disagree": 0}, "on_each_pair's_order": {"agree": 28, "disagree": 0}, "mean_difference": 0.0475, "mean_absolute_difference_as_percent_of_the_mean_size": 5.0, "mean_absolute_difference_in_changes_between_members_as_percent_of_their_mean_size": 9.1}, "RPBE against r²SCAN+rVV10": {"on_each_member's_sign": {"agree": 8, "disagree": 0}, "on_each_pair's_order": {"agree": 26, "disagree": 0, "too_close_to_tell": 2}, "mean_difference": 0.899, "mean_absolute_difference_as_percent_of_the_mean_size": 62.5, "mean_absolute_difference_in_changes_between_members_as_percent_of_their_mean_size": 16.8}, "CCSD(T) on a cluster against r²SCAN+rVV10": {"on_each_member's_sign": {"agree": 3, "disagree": 0}, "on_each_pair's_order": {"agree": 3, "disagree": 0}, "mean_difference": 0.253, "mean_absolute_difference_as_percent_of_the_mean_size": 24.6, "mean_absolute_difference_in_changes_between_members_as_percent_of_their_mean_size": 7.1}, "ωB97M-V on a cluster against r²SCAN+rVV10": {"on_each_member's_sign": {"agree": 3, "disagree": 0}, "on_each_pair's_order": {"agree": 3, "disagree": 0}, "mean_difference": 0.19, "mean_absolute_difference_as_percent_of_the_mean_size": 18.4, "mean_absolute_difference_in_changes_between_members_as_percent_of_their_mean_size": 4.3}}}, {"quantity": "the adsorption energy, in eV", "methods_and_checks": [{"for": ["CF₄", "CHF₃", "CH₃F", "COF₂", "FNO"], "about": "Plane-wave PAW DFT on slabs in VASP 6.6.1, with no zero-point terms. A learned potential proposed the structures, r²SCAN+rVV10 converged them, and any other method is a single point on those. Where 17 saddles from the same search were set against experiments, mostly for small molecules on silicon and metals, r²SCAN+rVV10's energy from the gas was off by 0.38 eV on average (70% of their mean size), and too low in 16. Against seven measured activation energies of eliminations from silanes, halodisilanes and germanes in the gas, r²SCAN+rVV10 with zero-point terms was off by 0.18 eV on average (8%), and missed our mark on the changes between like reactions (0.28 eV off, or about 100% of their mean size). On those molecules ωB97M-V (7%) and CCSD(T) (5%) met our marks. The highest step of one atom's removal didn't predict the measured activation energies of eight whole etches of Si and SiO₂, and missed our mark. Three of those, all by halogens or their atoms, had a stage for which no path to a stable product was found, and the other five were off by 0.8 eV on average (about 80%). These checks, and any counts of repeated searches, are from calculations in our DFT code, another code. The quickest 26 of 28 steps that were searched afresh in both codes had the same sort of outcome, though in one a search found only a part of the path. Their r²SCAN+rVV10 barriers and other energies differed by a mean 0.018 eV (under 2%), and by at most 0.05 eV but for two reaction energies (0.13 and 0.28 eV), whose searches probably found different products. The other 2 weren't compared. RPBE has no dispersion term, so can put a state that dispersion binds, as it does a large adsorbed molecule, far too high. The methods' agreement is therefore also counted without it."}, {"for": ["HCl", "HF", "H₂O"], "about": "Plane-wave PAW DFT on slabs in VASP 6.6.1, with no zero-point terms. A learned potential proposed the structures, r²SCAN+rVV10 converged them, and any other method is a single point on those. Where 17 saddles from the same search were set against experiments, mostly for small molecules on silicon and metals, r²SCAN+rVV10's energy from the gas was off by 0.38 eV on average (70% of their mean size), and too low in 16. Against seven measured activation energies of eliminations from silanes, halodisilanes and germanes in the gas, r²SCAN+rVV10 with zero-point terms was off by 0.18 eV on average (8%), and missed our mark on the changes between like reactions (0.28 eV off, or about 100% of their mean size). On those molecules ωB97M-V (7%) and CCSD(T) (5%) met our marks. The highest step of one atom's removal didn't predict the measured activation energies of eight whole etches of Si and SiO₂, and missed our mark. Three of those, all by halogens or their atoms, had a stage for which no path to a stable product was found, and the other five were off by 0.8 eV on average (about 80%). These checks, and any counts of repeated searches, are from calculations in our DFT code, another code. The quickest 26 of 28 steps that were searched afresh in both codes had the same sort of outcome, though in one a search found only a part of the path. Their r²SCAN+rVV10 barriers and other energies differed by a mean 0.018 eV (under 2%), and by at most 0.05 eV but for two reaction energies (0.13 and 0.28 eV), whose searches probably found different products. The other 2 weren't compared. RPBE has no dispersion term, so can put a state that dispersion binds, as it does a large adsorbed molecule, far too high. The methods' agreement is therefore also counted without it. A value “on a cluster” is a hybrid's on the slab, corrected to the named method on a cluster that is cut from it, and so isn't independent of that hybrid's."}], "members": [{"member": "CF₄", "note": "Its own record lists a doubt.", "r²SCAN+rVV10": -0.25, "HSE06-D3(BJ)": -0.14, "rev-vdW-DF2": -0.16, "RPBE": 0.18}, {"member": "CHF₃", "note": "Its own record lists a doubt.", "r²SCAN+rVV10": -0.32, "HSE06-D3(BJ)": -0.22, "rev-vdW-DF2": -0.23, "RPBE": 0.12}, {"member": "CH₃F", "note": "Its own record lists a doubt.", "r²SCAN+rVV10": -0.3, "HSE06-D3(BJ)": -0.25, "rev-vdW-DF2": -0.25, "RPBE": 0.03}, {"member": "COF₂", "note": "Its own record lists a doubt.", "r²SCAN+rVV10": -0.31, "HSE06-D3(BJ)": -0.22, "rev-vdW-DF2": -0.22, "RPBE": 0.15}, {"member": "FNO", "note": "Its own record lists a doubt.", "r²SCAN+rVV10": -0.34, "HSE06-D3(BJ)": -0.24, "rev-vdW-DF2": -0.28, "RPBE": 0.01}, {"member": "HCl", "note": "Its own record lists a doubt. In its product the site's dative bond has parted too.", "r²SCAN+rVV10": -0.36, "CCSD(T) on a cluster": -0.31, "HSE06-D3(BJ)": -0.35, "rev-vdW-DF2": -0.32, "RPBE": -0.03, "ωB97M-V on a cluster": -0.33}, {"member": "HF", "note": "Its own record lists a doubt. In its product the site's dative bond has parted too.", "r²SCAN+rVV10": -0.45, "CCSD(T) on a cluster": -0.29, "HSE06-D3(BJ)": -0.34, "rev-vdW-DF2": -0.35, "RPBE": -0.05, "ωB97M-V on a cluster": -0.34}, {"member": "H₂O", "note": "Its own record lists a doubt. In its product the site's dative bond has parted too.", "r²SCAN+rVV10": -0.43, "CCSD(T) on a cluster": -0.37, "HSE06-D3(BJ)": -0.37, "rev-vdW-DF2": -0.37, "RPBE": -0.1, "ωB97M-V on a cluster": -0.38}], "agreement": {"margin": 0.03, "all methods but RPBE and CCSD(T) on a cluster and ωB97M-V on a cluster": {"on_each_member's_sign": {"agree": 8, "disagree": 0}, "on_each_pair's_order": {"agree": 18, "disagree": 0, "too_close_to_tell": 10}}, "all methods": {"on_each_member's_sign": {"agree": 2, "disagree": 3, "too_close_to_tell": 3}, "on_each_pair's_order": {"agree": 17, "disagree": 0, "too_close_to_tell": 11}}, "HSE06-D3(BJ) against r²SCAN+rVV10": {"on_each_member's_sign": {"agree": 8, "disagree": 0}, "on_each_pair's_order": {"agree": 18, "disagree": 0, "too_close_to_tell": 10}, "mean_difference": 0.0788, "mean_absolute_difference_as_percent_of_the_mean_size": 22.8, "mean_absolute_difference_in_changes_between_members_as_percent_of_their_mean_size": 50.9}, "rev-vdW-DF2 against r²SCAN+rVV10": {"on_each_member's_sign": {"agree": 8, "disagree": 0}, "on_each_pair's_order": {"agree": 19, "disagree": 0, "too_close_to_tell": 9}, "mean_difference": 0.0725, "mean_absolute_difference_as_percent_of_the_mean_size": 21.0, "mean_absolute_difference_in_changes_between_members_as_percent_of_their_mean_size": 33.3}, "RPBE against r²SCAN+rVV10": {"on_each_member's_sign": {"agree": 2, "disagree": 3, "too_close_to_tell": 3}, "on_each_pair's_order": {"agree": 18, "disagree": 0, "too_close_to_tell": 10}, "mean_difference": 0.384, "mean_absolute_difference_as_percent_of_the_mean_size": 111.2, "mean_absolute_difference_in_changes_between_members_as_percent_of_their_mean_size": 81.5}, "CCSD(T) on a cluster against r²SCAN+rVV10": {"on_each_member's_sign": {"agree": 3, "disagree": 0}, "on_each_pair's_order": {"agree": 1, "disagree": 0, "too_close_to_tell": 2}, "mean_difference": 0.09, "mean_absolute_difference_as_percent_of_the_mean_size": 21.8, "mean_absolute_difference_in_changes_between_members_as_percent_of_their_mean_size": 122.2}, "ωB97M-V on a cluster against r²SCAN+rVV10": {"on_each_member's_sign": {"agree": 3, "disagree": 0}, "on_each_pair's_order": {"agree": 1, "disagree": 0, "too_close_to_tell": 2}, "mean_difference": 0.0633, "mean_absolute_difference_as_percent_of_the_mean_size": 15.3, "mean_absolute_difference_in_changes_between_members_as_percent_of_their_mean_size": 88.9}}}, {"quantity": "the reaction energy, in eV", "methods_and_checks": [{"for": ["CF₄", "CHF₃", "CH₃F", "COF₂", "FNO"], "about": "Plane-wave PAW DFT on slabs in VASP 6.6.1, with no zero-point terms. A learned potential proposed the structures, r²SCAN+rVV10 converged them, and any other method is a single point on those. Where 17 saddles from the same search were set against experiments, mostly for small molecules on silicon and metals, r²SCAN+rVV10's energy from the gas was off by 0.38 eV on average (70% of their mean size), and too low in 16. Against seven measured activation energies of eliminations from silanes, halodisilanes and germanes in the gas, r²SCAN+rVV10 with zero-point terms was off by 0.18 eV on average (8%), and missed our mark on the changes between like reactions (0.28 eV off, or about 100% of their mean size). On those molecules ωB97M-V (7%) and CCSD(T) (5%) met our marks. The highest step of one atom's removal didn't predict the measured activation energies of eight whole etches of Si and SiO₂, and missed our mark. Three of those, all by halogens or their atoms, had a stage for which no path to a stable product was found, and the other five were off by 0.8 eV on average (about 80%). These checks, and any counts of repeated searches, are from calculations in our DFT code, another code. The quickest 26 of 28 steps that were searched afresh in both codes had the same sort of outcome, though in one a search found only a part of the path. Their r²SCAN+rVV10 barriers and other energies differed by a mean 0.018 eV (under 2%), and by at most 0.05 eV but for two reaction energies (0.13 and 0.28 eV), whose searches probably found different products. The other 2 weren't compared. RPBE has no dispersion term, so can put a state that dispersion binds, as it does a large adsorbed molecule, far too high. The methods' agreement is therefore also counted without it."}, {"for": ["HCl", "HF", "H₂O"], "about": "Plane-wave PAW DFT on slabs in VASP 6.6.1, with no zero-point terms. A learned potential proposed the structures, r²SCAN+rVV10 converged them, and any other method is a single point on those. Where 17 saddles from the same search were set against experiments, mostly for small molecules on silicon and metals, r²SCAN+rVV10's energy from the gas was off by 0.38 eV on average (70% of their mean size), and too low in 16. Against seven measured activation energies of eliminations from silanes, halodisilanes and germanes in the gas, r²SCAN+rVV10 with zero-point terms was off by 0.18 eV on average (8%), and missed our mark on the changes between like reactions (0.28 eV off, or about 100% of their mean size). On those molecules ωB97M-V (7%) and CCSD(T) (5%) met our marks. The highest step of one atom's removal didn't predict the measured activation energies of eight whole etches of Si and SiO₂, and missed our mark. Three of those, all by halogens or their atoms, had a stage for which no path to a stable product was found, and the other five were off by 0.8 eV on average (about 80%). These checks, and any counts of repeated searches, are from calculations in our DFT code, another code. The quickest 26 of 28 steps that were searched afresh in both codes had the same sort of outcome, though in one a search found only a part of the path. Their r²SCAN+rVV10 barriers and other energies differed by a mean 0.018 eV (under 2%), and by at most 0.05 eV but for two reaction energies (0.13 and 0.28 eV), whose searches probably found different products. The other 2 weren't compared. RPBE has no dispersion term, so can put a state that dispersion binds, as it does a large adsorbed molecule, far too high. The methods' agreement is therefore also counted without it. A value “on a cluster” is a hybrid's on the slab, corrected to the named method on a cluster that is cut from it, and so isn't independent of that hybrid's."}], "members": [{"member": "CF₄", "note": "Its own record lists a doubt.", "r²SCAN+rVV10": 0.05, "HSE06-D3(BJ)": 0.43, "rev-vdW-DF2": 0.27, "RPBE": 1.58}, {"member": "CHF₃", "note": "Its own record lists a doubt. It's to the lowest product found. The path's own is +0.15 eV in r²SCAN+rVV10. The lowest product also has Si85–N103 formed, which its energy includes.", "r²SCAN+rVV10": -0.01, "HSE06-D3(BJ)": 0.3, "rev-vdW-DF2": 0.2, "RPBE": 1.43}, {"member": "CH₃F", "note": "Its own record lists a doubt. It's to the lowest product found. The path's own is +0.15 eV in r²SCAN+rVV10. The lowest product also has Si85–N103 formed, which its energy includes.", "r²SCAN+rVV10": -0.27, "HSE06-D3(BJ)": -0.06, "rev-vdW-DF2": -0.08, "RPBE": 1.02}, {"member": "COF₂", "note": "Its own record lists a doubt. It's to the lowest product found. The path's own is +0.09 eV in r²SCAN+rVV10. The lowest product also has Si85–N103 formed, which its energy includes.", "r²SCAN+rVV10": -0.5, "HSE06-D3(BJ)": -0.19, "rev-vdW-DF2": -0.26, "RPBE": 1.0}, {"member": "FNO", "note": "Its own record lists a doubt. It's to the lowest product found, which is at another bond or site than the path. The path's own is +0.09 eV in r²SCAN+rVV10. The lowest product also has Si85–N99 parted, which its energy includes.", "r²SCAN+rVV10": -0.83, "HSE06-D3(BJ)": -0.72, "rev-vdW-DF2": -0.56, "RPBE": -0.08}, {"member": "HCl", "note": "Its own record lists a doubt. It's to the lowest product found. The path's own is -1.03 eV in r²SCAN+rVV10. The lowest product also has Si85–N99 parted, which its energy includes. r²SCAN+rVV10 chose that product, and in RPBE the record's other one is lower.", "r²SCAN+rVV10": -1.12, "HSE06-D3(BJ)": -1.0, "rev-vdW-DF2": -0.97, "RPBE": -0.98}, {"member": "HF", "note": "Its own record lists a doubt. In its product the site's dative bond has parted too.", "r²SCAN+rVV10": -1.72, "CCSD(T) on a cluster": -1.6, "HSE06-D3(BJ)": -1.49, "rev-vdW-DF2": -1.49, "RPBE": -1.55, "ωB97M-V on a cluster": -1.57}, {"member": "H₂O", "note": "Its own record lists a doubt. It's to the lowest product found. The path's own is -1.24 eV in r²SCAN+rVV10. The lowest product also has Si85–N99 parted, which its energy includes.", "r²SCAN+rVV10": -1.42, "HSE06-D3(BJ)": -1.23, "rev-vdW-DF2": -1.22, "RPBE": -1.19}], "agreement": {"margin": 0.03, "all methods but RPBE and CCSD(T) on a cluster and ωB97M-V on a cluster": {"on_each_member's_sign": {"agree": 7, "disagree": 0, "too_close_to_tell": 1}, "on_each_pair's_order": {"agree": 28, "disagree": 0}}, "all methods": {"on_each_member's_sign": {"agree": 5, "disagree": 2, "too_close_to_tell": 1}, "on_each_pair's_order": {"agree": 27, "disagree": 0, "too_close_to_tell": 1}}, "HSE06-D3(BJ) against r²SCAN+rVV10": {"on_each_member's_sign": {"agree": 7, "disagree": 0, "too_close_to_tell": 1}, "on_each_pair's_order": {"agree": 28, "disagree": 0}, "mean_difference": 0.233, "mean_absolute_difference_as_percent_of_the_mean_size": 31.4, "mean_absolute_difference_in_changes_between_members_as_percent_of_their_mean_size": 14.4}, "rev-vdW-DF2 against r²SCAN+rVV10": {"on_each_member's_sign": {"agree": 7, "disagree": 0, "too_close_to_tell": 1}, "on_each_pair's_order": {"agree": 28, "disagree": 0}, "mean_difference": 0.214, "mean_absolute_difference_as_percent_of_the_mean_size": 28.9, "mean_absolute_difference_in_changes_between_members_as_percent_of_their_mean_size": 5.3}, "RPBE against r²SCAN+rVV10": {"on_each_member's_sign": {"agree": 5, "disagree": 2, "too_close_to_tell": 1}, "on_each_pair's_order": {"agree": 27, "disagree": 0, "too_close_to_tell": 1}, "mean_difference": 0.881, "mean_absolute_difference_as_percent_of_the_mean_size": 119.1, "mean_absolute_difference_in_changes_between_members_as_percent_of_their_mean_size": 92.1}}}]}